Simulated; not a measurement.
{"formula": "Co2NiPd", "space_group": "P4/nmm", "property": "plasma frequency and Fermi velocity", "method": {"name": "r²SCAN", "program": "The DFT code and BoltzTraP2 26.3.1", "known_error": "In our tests on 28 metals, its plasma frequencies missed the measured ones by 13% in the median and were mostly too high, most of all in the magnets Fe and FeSn, at 1.7 and 2.6 times the measured."}, "notes": ["BoltzTraP2 interpolated the bands from 220 irreducible k-points. The sums over the Fermi surface are at 300 K, without spin–orbit coupling. The plasma frequency is Drude's, unscreened. All electrons are taken to have one mean free path λ, which isn't calculated. Correlations that make electrons heavier are left out.", "These are the figures of the magnetic order that is given, and can change much with that order.", "The remaining notes are on the crystal's structure and ground state.", "r²SCAN puts the magnetic metals Cr, Fe and Co too low in energy beside many of their compounds, so one that has been made can seem unstable, most of all where that element is among its competing phases.", "r²SCAN can give a metal moments that are too large, or that the real one lacks, and can choose the wrong order."], "values": {"plasma_frequency_eV": 6.35, "rms_fermi_velocity_1e5_m_per_s": 4.85, "resistivity_times_mean_free_path_1e-16_ohm_m2": 7.75, "lowest_plasma_frequency_eV": 5.59, "highest_plasma_frequency_eV": 6.7, "resistivity_times_mean_free_path_along_best_axis_1e-16_ohm_m2": 6.27, "resistivity_times_mean_free_path_along_worst_axis_1e-16_ohm_m2": 14.7, "spin_polarisation_of_current_percent": 55}, "structure": {"origin_choice": 2, "cell": {"a": 2.572, "c": 14.329}, "sites": [["Co", "2c", 0.25, 0.25, 0.0565], ["Co", "2c", 0.25, 0.25, 0.2922], ["Ni", "2c", 0.25, 0.25, 0.826], ["Pd", "2c", 0.25, 0.25, 0.5759]], "relaxed_in": "r²SCAN", "starting_structure": "a calculated one from the Alexandria database"}, "ground_state": {"method": "r²SCAN", "program": "dft", "energy_above_hull_meV_per_atom": 64, "magnetic_order": "ferromagnetic"}, "notes_on_the_results": {"notes": ["The plasma frequency is 6.70 eV in the ab plane and 5.59 along c, with a root mean square of 6.35.", "The resistivity times λ is 6.27 × 10⁻¹⁶ Ω m² in the ab plane and 14.7 along c, with a harmonic mean of 7.75.", "The mean plasma frequency is 5.60 eV for the majority spin and 3.00 eV for the minority spin, which add in squares. In these sums the two spins have 0.15 and 0.63 states per eV and atom, with root-mean-square velocities of 9.87 and 2.54 × 10⁵ m/s. With one relaxation time, the current's spin polarisation is 55%, in favour of the majority spin."]}, "run_times": {"this_property": ["r²SCAN single point with band energies, 3 runs (8 atoms, 900 k-points, spin-polarised): from 17 s (bands at 320 k-points) to 24 s (bands at 220 k-points) on 16 vCPUs, summing to 60 s.", "BoltzTraP2, band interpolation and Boltzmann transport, 2 runs (8 atoms, 26 bands): 38 s (100 irreducible k-points) and 44 s (220 irreducible k-points) on 4 vCPUs (AMD EPYC).", "Together these used 21 vCPU-minutes."]}}